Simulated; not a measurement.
{"formula": "EuCoSiN", "space_group": "P4/nmm", "property": "relaxed structure and formation energy", "method": {"name": "r²SCAN", "program": "dft", "known_error": "On compounds other than oxides and halides in our tests, it missed measured formation enthalpies by 0.06 eV per atom and volumes by 1.6% on average. Its competing phases and elements may have used any of our builds. Put on one zero, their energies agreed within 0.13 meV per atom in nine of ten, but about one magnetic run in fifty ended in another state."}, "notes": ["A learned potential took the relaxation's first steps, and DFT finished it. No distortion of lower symmetry was looked for, except any that an order of spins or orbitals brings, so the crystal may be unstable against one.", "The hull is built from a list of measured and predicted phases of these elements, in the same method. Most of those were relaxed by a learned potential and then loosely by DFT, which in a few left the potential's cell as it was.", "In our tests the cohesive energies of 22 transition metals missed by 0.4 eV per atom on average, and a compound carries its elements' errors in proportion.", "The states at the Fermi level are averaged over about 0.1 eV.", "Our list of phases has no other structure of this formula, so none was compared.", "r²SCAN can make the volume of a compound of divalent Eu 5% too small. It also binds trivalent Eu too weakly, by about 0.6 eV for each Eu atom beyond its usual error, in our test against measurement.", "r²SCAN can choose the wrong magnetic order in a metal."], "caution": "Some of these results are doubtful; see the notes after them.", "values": {"formation_energy_eV_per_atom": -0.975, "energy_above_hull_meV_per_atom": 0, "cohesive_energy_eV_per_atom": 5.07, "band_gap_eV": 0.0, "states_at_fermi_level_per_eV_per_atom": 0.72, "unenhanced_sommerfeld_coefficient_mJ_per_K2_per_mol_of_atoms": 1.7, "density_g_per_cm3": 7.32, "volume_Å3_per_atom": 14.35, "magnetic_order": "antiferromagnetic", "kind_of_order_is_decided_in_this_method": true, "net_moment_μB_per_formula_unit": 0.0, "dimensions_of_bonding": 3, "is_polar": false, "nearest_neighbours_Å": {"Si–N": 1.74, "Co–Si": 2.23, "Eu–N": 2.43}, "neighbours": {"Eu": "5 N (1 at 2.43 and 4 at 2.64 Å), 4 Si at 3.10 Å, 4 Co at 3.41 Å and 8 Eu (4 at 3.66 and 4 at 3.73 Å)", "Co": "4 Si at 2.23 Å and 4 Co at 2.64 Å", "Si": "1 N at 1.74 Å, 4 Co at 2.23 Å and 4 Eu at 3.10 Å", "N": "1 Si at 1.74 Å and 5 Eu (1 at 2.43 and 4 at 2.64 Å) [NSiEu₅ octahedron]"}, "shortest_distances_of_other_pairs_Å": {"Si–Si": 3.61}, "lowest_mixture_of_other_formulas": [{"formula": "Eu2SiN3", "space_group": "Cmce", "share_of_atoms": 0.5, "formation_energy_eV_per_atom": -1.427, "structure_is_from": "the Materials Project"}, {"formula": "EuCo2Si2", "space_group": "I4/mmm", "share_of_atoms": 0.417, "formation_energy_eV_per_atom": -0.574, "structure_is_from": "the Materials Project"}, {"formula": "Co", "share_of_atoms": 0.083}], "energy_above_that_mixture_meV_per_atom": -22}, "structure": {"origin_choice": 2, "cell": {"a": 3.728, "c": 8.262}, "sites": [["Eu", "2c", 0.25, 0.25, 0.3462], ["Co", "2a", 0.75, 0.25, 0], ["Si", "2c", 0.25, 0.25, 0.8508], ["N", "2c", 0.25, 0.25, 0.6406]], "relaxed_in": "r²SCAN", "before_relaxation": {"source": "a guess, made by putting other elements into another crystal's structure, and relaxing or resizing it with learned potentials", "space_group": "P4/nmm", "origin_choice": 2, "cell": {"a": 3.735, "c": 8.228}, "sites": [["Eu", "2c", 0.25, 0.25, 0.3466], ["Co", "2a", 0.75, 0.25, 0], ["Si", "2c", 0.25, 0.25, 0.8506], ["N", "2c", 0.25, 0.25, 0.64]]}}, "notes_on_the_results": {"notes": ["Through its 5 N, Eu shares edges with 8 Eu, and corners with 4 Eu (Eu–N–Eu 175°). That count leaves out Co and Si.", "The formation energy is relative to distorted bcc Eu (antiferromagnetic in r²SCAN), ferromagnetic fcc Co (lower in r²SCAN than its usual form), diamond Si and N₂ molecules.", "The relaxed crystal is itself among the listed phases, one built by analogy with a form of LaCoSiN.", "It has no gap, as the valence and conduction bands overlap, by at least 0.68 eV. r²SCAN puts europium's filled 4f states too high, which often closes a gap. In that functional the crystal's electrons nearly fill whole bands, so the real one may well be a semiconductor."]}, "run_times": {"relaxation_and_ground_state": ["The learned potential PET-OMat, first guess at the structure, which DFT may not use (8 atoms): 7 s on 4 vCPUs (Intel Xeon).", "r²SCAN single point, 10 runs (spin-polarised): from 9 s (8 atoms, 72 k-points) to 37 s (16 atoms, 196 k-points, light settings) on 4 vCPUs (Intel Xeon), summing to 3.7 min.", "r²SCAN single point, 3 runs (16 atoms, spin-polarised): from 15 s (150 k-points, light settings) to 20 s (392 k-points) on 16 vCPUs (Intel Xeon), summing to 54 s.", "r²SCAN relaxation, 2 runs (spin-polarised, 5 steps): 9 s (8 atoms, 300 k-points) and 19 s (16 atoms, 392 k-points) on 16 vCPUs.", "r²SCAN single point with band energies (16 atoms, 392 k-points, bands at 124 k-points, spin-polarised): 22 s on 16 vCPUs (AMD EPYC).", "Together these used 43 vCPU-minutes."]}}